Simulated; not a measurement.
{"formula": "AgIn5Se8", "space_group": "C2", "property": "orbital make-up of the electronic states", "method": {"name": "r²SCAN+rVV10, with Löwdin's projections of the states", "program": "our DFT code", "known_error": "In our tests on 61 crystals, our DFT code and VASP agreed within 0.05 eV on a centre and 1 point on a share nine times in ten, but another choice of orbitals often changes a share by 10 to 60% of itself, and typically moves a centre by 0.1 eV, or by 0.3 for an early metal's d and 0.7 for a metal's p."}, "notes": ["Our DFT code projects the states on free atoms' orbitals, made orthogonal by Löwdin's method, and our own script averages over energy, so counts and shares are approximate.", "A shell's centre is the mean energy of the middle 80% of its filled states, over all its element's atoms, and its marks are the means around their 10% and 90% points. Its count includes its share of the bonds, so a formally empty shell has one too.", "Energies are from the valence-band top, and states are counted down to −12 eV, or −17 for In 5s, In 5p and Se 4p. A shell may have gaps between its marks, so its centre is a mean and needn't be a level. Weight in a distant band can pull a mark far out, and the centre too.", "The shares of the highest filled and the lowest empty state are means over any states that are degenerate with them. Those within 0.3 eV can differ, since a flatter band nearby can outweigh that state.", "The rest of the states lies in shells that aren't named, such as most elements' outer s, or in no orbital, as between the atoms. Most metals' empty p shells aren't projected on, so their neighbours' counts and shares take in part of that weight.", "These states are calculated without spin–orbit coupling, which would split In 5p and Se 4p.", "The remaining notes are on the crystal's structure and ground state.", "r²SCAN+rVV10 puts Cu's and Ag's filled d levels too high, so such a compound's gap is typically 0.6 to 1.1 eV too narrow, and can close."], "structure": {"cell": {"a": 8.262, "b": 11.597, "c": 8.277, "beta": 90.41}, "sites": [["Ag", "2a", 0, 0, 0], ["In", "2a", 0, 0.4817, 0], ["In", "2b", 0, 0.0072, 0.5], ["In", "2b", 0, 0.4913, 0.5], ["In", "4c", 0.2372, 0.2434, 0.2421], ["Se", "4c", 0.0151, 0.6276, 0.2482], ["Se", "4c", 0.0326, 0.1357, 0.7487], ["Se", "4c", 0.2439, 0.8601, 0.4807], ["Se", "4c", 0.246, 0.8565, 0.0235]], "relaxed_in": "r²SCAN+rVV10", "starting_structure": "a calculated one from the Materials Project"}, "values": {"filled_shells": {"Ag 4d": {"electrons_per_atom": 9.8, "centre_eV": -2.99, "lower_mark_eV": -3.9, "upper_mark_eV": -1.0}, "In 5s": {"electrons_per_atom": 1.0, "centre_eV": -6.27, "lower_mark_eV": -12.5, "upper_mark_eV": -3.9}, "In 5p": {"electrons_per_atom": 1.6, "centre_eV": null, "lower_mark_eV": null, "upper_mark_eV": -1.8}, "Se 4p": {"electrons_per_atom": 4.5, "centre_eV": -2.7, "lower_mark_eV": -5.4, "upper_mark_eV": -0.8}}, "shares_within_0.3_eV_of_the_valence_band_top_percent": {"Se 4p": 76, "Ag 4d": 17, "In 5p": 2, "In 5s": 1, "the rest": 3}, "shares_within_0.3_eV_of_the_conduction_band_bottom_percent": {"In 5s": 41, "Se 4p": 36, "In 5p": 5, "the rest": 17}, "shares_of_the_highest_filled_state_percent": {"Se 4p": 78, "Ag 4d": 16, "In 5p": 2, "In 5s": 1, "the rest": 3}, "shares_of_the_lowest_empty_state_percent": {"In 5s": 46, "Se 4p": 31, "In 5p": 3, "the rest": 20}}, "ground_state": {"method": "r²SCAN+rVV10", "program": "our DFT code", "energy_above_hull_meV_per_atom": 1, "magnetic_order": "none"}, "notes_on_the_results": {"notes": ["Part of In 5p lies far down, among the s bands, which pull its lower mark down to −13.1 eV, and can pull its centre too, which comes out at −5.38 eV, so neither is given as a value."]}, "run_times": {"this_property": ["Our DFT code, r²SCAN+rVV10 single point with density of states (14 atoms, 100 k-points, 567-point k-mesh for the density of states): 97 s on 16 vCPUs (AMD EPYC)."]}}